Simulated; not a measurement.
{"formula": "As2SeS2", "space_group": "P2_1/c", "property": "point defect", "of": {"defect": "interstitial Se"}, "method": {"name": "HSE06 supercell at one k-point, with the atoms held where r²SCAN+rVV10 left them after a search in PBEsol, and corrected for its size", "program": "VASP 6.6.1, with our DFT code for the band gap and the permittivities, and pydefect 0.10.1 for the correction"}, "notes": ["Charges from +2 to −2 were calculated, in a supercell of 60 atoms whose images lie 9.5 Å apart. There, at one mean-value k-point, away from Γ, VASP relaxed 22 defect structures with PBEsol, and then, with r²SCAN+rVV10, the best at each charge that the defect held. A relaxation stops, often at its first step in the second functional, once it is predicted to gain under 4 meV more in the first or 8 meV in the second, and that gain is counted. One that runs out of steps may have up to 50 meV left. The size correction (after Kumagai and Oba) uses a static permittivity of 7.8 to 15.4 by axis.", "Only its likeliest places were calculated, so a lower one may have been missed. Only the nearest neighbours are listed, so longer bonds may be left out.", "The remaining notes are on the crystal's structure and ground state.", "The gap in r²SCAN+rVV10 is typically 20 to 30% too narrow, by our tests."], "caution": "The crystal's structure or ground state is in some doubt; see the notes after the results.", "values": {"host_band_gap_eV": 1.79, "stable_charges": [2, 0], "further_charges_may_be_stable": true, "transition_levels": [{"charges": "+2/0", "above_valence_band_eV": 0.21, "below_conduction_band_eV": 1.58}]}, "structure": {"cell": {"a": 4.483, "b": 9.459, "c": 11.922, "beta": 107.48}, "sites": [["As", "4e", 0.053, 0.1288, 0.2786], ["As", "4e", 0.288, 0.673, 0.9832], ["Se", "4e", 0.1803, 0.0825, 0.6633], ["S", "4e", 0.0603, 0.7044, 0.5987], ["S", "4e", 0.3688, 0.6313, 0.3831]], "relaxed_in": "r²SCAN+rVV10", "starting_structure": "a calculated one from the Materials Project"}, "ground_state": {"method": "r²SCAN+rVV10", "program": "our DFT code", "energy_above_hull_meV_per_atom": 20, "magnetic_order": "none"}, "notes_on_the_results": {"notes": ["VASP then ran HSE06 on four of the defect's structures and on the perfect cell, with the atoms held. Those are the states that were stable in r²SCAN or might become so, and the hybrid hasn't tested any other charge. The valence-band top is the perfect cell's highest level, moved by r²SCAN's step from its k-point to the true top, and the gap of 1.8 eV is HSE06's by our DFT code.", "As the Fermi level rises through the gap, the defect's charge goes from +2 to 0. (+2/0) lies 0.21 eV above the valence-band top and 1.58 eV below the conduction-band bottom. It takes more than one electron at once, but there the charge +1 lies 0.08 eV higher, so near that a negative U isn't shown. No negative state was found to be stable in the gap (though the crossing (0/−2) lies only 0.21 eV inside the conduction band).", "Counting from the valence-band top, the study from r²SCAN+rVV10's energies, in the same gap, has (+2/+1) at 0.27 eV; (+1/0) at 0.29 eV. Not all of that study's levels are settled.", "At a charge of 0, it has 1 S at 2.17 Å and 1 As at 2.41 Å, and one S atom has moved 1.5 Å away from it. At a charge of +2, it has 1 S at 2.29 Å and 1 As at 2.43 Å, and one S atom has moved 1.7 Å away from it.", "At a charge of −2 at least one starting structure didn't settle, or rearranged the whole cell, and is left out. That near the valence-band top, and at so high a charge, (+2/0) may not lie in the gap at all, given the error of the correction for the cell's size. Not every starting structure settled in the search for a distortion that traps a hole at a charge of −2, so a lower state at a charge of −1 may have been missed.", "The remaining notes are on the crystal's structure and ground state.", "The crystal's relaxation moved far from the starting structure.", "The crystal lies 20 meV per atom above another structure of this formula, one from our own calculations in space group P2_1/c too but with its atoms arranged differently."], "on_the_method": {"known_error": "This sort of defect wasn't checked systematically, but donors' levels deeper than 0.1 eV were 0.3 eV from measured ones on average, and anion vacancies' 0.5 eV."}}, "run_times": {"this_property": ["Our DFT code, r²SCAN single point (20 atoms, 20 k-points): 13 s on 4 vCPUs (AMD EPYC).", "Our DFT code, r²SCAN single point (20 atoms, 84 k-points): 14 s on 16 vCPUs (AMD EPYC).", "Our DFT code, r²SCAN single point with band energies, 2 runs (20 atoms, 20 k-points): 9 s (bands at 19 k-points) and 15 s (bands at 63 k-points) on 16 vCPUs (AMD EPYC).", "Our DFT code, HSE06 single point with band energies (20 atoms, 45 k-points, bands at 2 k-points): 3.9 min on 32 vCPUs (AMD EPYC).", "Our DFT code, r²SCAN single point with band energies (20 atoms, 48 k-points, bands at 4 k-points): 9 s on 16 vCPUs (AMD EPYC).", "Our DFT code, r²SCAN DFPT Γ-point phonons, permittivity and Born charges with their ground state (20 atoms, 48 k-points, further k-points of its own for the field's response): 2.5 min on 16 vCPUs (AMD EPYC).", "pydefect, finite-size charge corrections, 20 runs: 2 to 3 s each on 4 vCPUs, summing to 54 s.", "Its runs, timed or not, include those on the perfect crystal, and the semilocal search for the defect's structures."]}}